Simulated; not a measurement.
{"molecule": "MoH2F2", "what": "The cross section and rate for the ionisation of difluorodihydridomolybdenum by electrons, with its polarisability, in the gas", "formula": "H2F2Mo", "about": "Each species is calculated as one molecule in vacuum, in its lowest form found. Molecules are chosen to fill series, and some have never been made.", "series": ["The ions of MH2F2, in the gas", "The ions of MoF2X2, in the gas", "The ions of MoH2X2, in the gas", "The ions of MoHₙF2, in the gas", "The ions of MoH₄₋ₙFₙ, in the gas", "The ions of MoH2Fₙ, in the gas"], "method": {"structure": "The lowest form found of the neutral, a triplet, from starts that the learned potential OrbMol-v2 proposed. It was relaxed in ωB97X-D3(BJ), in PySCF.", "cross_section": "The binary-encounter-Bethe (BEB) model of Kim and Rudd (Phys. Rev. A 50, 3954), a formula with no fitted constant, on the binding and kinetic energies of Hartree–Fock orbitals from PySCF 2.15.1. Those are in def2-TZVP. The level with the largest share (99%) of the orbital that ωB97X-D3(BJ)'s ion lacks is moved to ωB97M-V's vertical ionisation energy, as is any that lies above that, and the others keep Hartree–Fock's energies, which are often too deep. The rates depend strongly on those levels, so they're rougher than the peak. It's the total over all the ions that a collision gives, but leaves out excitation followed by autoionisation. Orbitals of like energies are listed together. Atoms beyond Ne have that basis uncontracted, and SBKJC core potentials, after Huo and Kim (Chem. Phys. Lett. 319, 576). Ionisation from those cores is left out.", "on_G₀W₀'s_levels": "The same sum, on ωB97X-D3(BJ)'s orbitals in that basis, with their binding energies from PySCF's G₀W₀ (density-fitted, by analytic continuation), and with no level moved. Each estimates a band of the photoelectron spectrum, without spin–orbit coupling, though beyond about 20 eV a real band often breaks up into satellites. Levels that DFT puts deeper than 40 eV only keep DFT's energies, and are marked so. A level's make-up is Löwdin's, in the free atoms' orbitals. Each spin has levels of its own, which only roughly stand for the ion's multiplets.", "dipole_and_polarisability": "ωB97M-V without its VV10 term, in PySCF, with all electrons in x2c-TZVPPall and diffuse functions. The polarisability is the electronic part alone, from the dipole in small static fields."}, "checks_against_measurements": ["On 1 measured peak cross section of a transition metal's compound, BEB on Hartree–Fock's levels is off by 0.30 Å² (2.0%), but that is too few to judge. BEB on G₀W₀'s levels is off by 9.7%.", "The rates, and the cross sections away from the peak, aren't checked.", "On 23 measured first photoelectron bands of transition metals' compounds (mostly closed shells), G₀W₀ is off by a mean of 0.25 eV (2.6%) and at most 0.7 eV, which passes the limit of 5% that was set beforehand. Their deeper levels aren't checked.", "On 16 measured polarisabilities (of hydrides, halides, three metallocenes and OsO4), ωB97M-V is off by a mean of 0.31 Å³ (3.6%), which passes the limit of 6% that was set beforehand, as do its trends. It had no case like this one, so this counts as unchecked."], "doubts": ["Some of these results are doubtful; see the notes after them."], "vertical_ionisation_energy_eV": {"ωB97M-V": 9.52, "PBE0-D3(BJ)": 9.53, "r²SCAN-D4": 9.34, "B2GP-PLYP-D3(BJ)": 9.44, "CCSD(T)": 9.44}, "Hartree–Fock_orbitals_[binding_eV,kinetic_eV,electrons]": [[12.3, 73.1, 1, "moved to the ionisation energy"], [12.9, 60.1, 1], [13.3, 24.2, 1], [13.4, 27.4, 1], [13.5, 19.1, 1], [13.7, 33.9, 1], [17.4, 81.1, 5], [18.1, 79.6, 2], [18.4, 81.0, 2], [18.9, 77.3, 3], [41.8, 106.4, 3], [42.4, 106.1, 1], [50.3, 50.9, 1], [51.9, 51.4, 2], [55.4, 50.4, 3], [83.1, 33.2, 1], [86.3, 32.8, 1], [715.2, 1013.4, 4]], "BEB_cross_section_Å²": {"10 eV": 0.0195, "12 eV": 0.107, "15 eV": 0.501, "20 eV": 1.67, "30 eV": 3.88, "50 eV": 5.85, "70 eV": 6.58, "100 eV": 6.8, "200 eV": 5.94, "500 eV": 3.8, "1000 eV": 2.39}, "its_peak": {"eV": 97, "Å²": 6.8}, "BEB_rate_coefficient_for_Maxwellian_electrons_m³_per_s": {"kT = 2 eV": {"value": 8.2e-17, "with_the_methods'_highest_and_lowest_ionisation_energies": [8.1e-17, 8.8e-17]}, "kT = 3 eV": {"value": 7.8e-16, "with_the_methods'_highest_and_lowest_ionisation_energies": [7.8e-16, 8.1e-16]}, "kT = 5 eV": {"value": 6.1e-15, "with_the_methods'_highest_and_lowest_ionisation_energies": [6.1e-15, 6.2e-15]}, "kT = 10 eV": {"value": 3.8e-14, "with_the_methods'_highest_and_lowest_ionisation_energies": [3.8e-14, 3.8e-14]}}, "on_G₀W₀'s_levels": {"G₀W₀_levels_[binding_eV,kinetic_eV,electrons,make-up]": [[9.5, 71.3, 1, "76% Mo 4d, 21% F 2p"], [10.2, 58.8, 1, "88% Mo 4d"], [12.4, 22.2, 1, "65% H 1s"], [12.4, 31.3, 1, "53% H 1s, 37% Mo 4d"], [12.7, 22.5, 1, "63% H 1s"], [12.7, 35.3, 1, "46% H 1s, 44% Mo 4d"], [15.2, 83.4, 3, "96% F 2p"], [15.6, 79.5, 4, "90% F 2p"], [16.3, 79.5, 3, "81% F 2p"], [16.6, 79.6, 2, "82% F 2p"], [36.1, 108.5, 3, "91% F 2s"], [36.6, 107.6, 1, "90% F 2s"], [45.7, 50.6, 1, "98% Mo 4p", "DFT's"], [46.9, 50.5, 2, "96% Mo 4p", "DFT's"], [48.2, 50.3, 3, "97% Mo 4p", "DFT's"], [74.4, 33.2, 2, "97% Mo 4s", "DFT's"], [674.0, 1012.9, 4, "100% F 1s", "DFT's"]], "BEB_cross_section_Å²": {"10 eV": 0.0201, "12 eV": 0.186, "15 eV": 0.85, "20 eV": 2.55, "30 eV": 5.05, "50 eV": 7.2, "70 eV": 7.95, "100 eV": 8.1, "200 eV": 6.96, "500 eV": 4.38, "1000 eV": 2.74}, "its_peak": {"eV": 91, "Å²": 8.12}, "BEB_rate_coefficient_for_Maxwellian_electrons_m³_per_s": {"kT = 2 eV": 1.4e-16, "kT = 3 eV": 1.3e-15, "kT = 5 eV": 9e-15, "kT = 10 eV": 5e-14}, "agreement": "Its first level, at 9.52 eV, is within 1% of ωB97M-V's vertical ionisation energy. Its peak is 19% above that on Hartree–Fock's levels, and its rate at kT = 3 eV is 60% above theirs."}, "in_ωB97M-V": {"dipole_moment_D": 0.21, "mean_polarisability_Å³": 6.22}, "atoms_in_ωB97X-D3(BJ)_Å": "Mo 0.000 0.000 0.000; H 1.036 -1.271 -0.344; H 1.300 1.052 0.111; F -0.760 -0.241 1.663; F -1.015 0.407 -1.485", "notes_on_the_results": {"doubts": ["The singlet of MoH2F2 lies too close to its triplet to be sure of its spin."]}, "run_times": ["ωB97X-D3(BJ) relaxations of a neutral species, with its vibrations, and its single points in four functionals and with spin–orbit coupling, and its ions at that structure, its Hartree–Fock orbitals and its dipole in small fields, in PySCF (5 atoms): 553 s on 4 vCPUs (AMD EPYC).", "ωB97X-D3(BJ) single points of a neutral and its cation, with the neutral's Hartree–Fock orbitals and G0W0 levels, in PySCF (5 atoms): 32 s on 4 vCPUs (Intel Xeon)."]}